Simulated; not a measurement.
{"material": "amorphous Nb₅₁Ta₁₇Ti₁₂Te₂₀ oxide", "nominal_atomic_percent": {"Nb": 15.27, "O": 70.06, "Ta": 5.09, "Te": 5.99, "Ti": 3.59}, "how_its_cells_were_made": "The learned potential PET-MAD-S 1.6 cooled 6 melts of about 98 atoms (starting temperature 3100 to 3900 K) at 68 to 86 K/ps, with its pressure corrected to DFT's, to 45% of their starting temperature, and then to 300 K in a few ps. VASP, in r²SCAN+rVV10 without spin, then relaxed each glass's atoms and volume at 0 K. Springs kept the hot anions from pairing. So fast a quench leaves more disorder than a real glass has, and the composition may really crystallise or unmix.", "cells": 6, "density": {"method": "The volume that VASP's r²SCAN+rVV10 gave after the learned potential's quench.", "known_error": "It was 4% from the measured density (root mean square) in 45 oxide glasses and dense films.", "g_per_cm3": 5.12}, "thermal_conductivity": {"method": "Calculated by the harmonic theory of Allen and Feldman, in r²SCAN+rVV10 without spin, by our plane-wave PAW DFT code. That relaxed each cell's atoms again at its volume, to 0.003 eV/Å, and found its force constants by perturbation theory, at 500 eV and Γ. They were interpolated to 4×4×4 wavevectors, with the long-ranged forces of the Born charges. A mode's diffusivity sums its couplings to the others by the heat flux, and we gave that sum's delta function a Gaussian's standard deviation of 1.1 meV, which is four spacings of the lower half of the modes. The modes have Bose–Einstein statistics, and the structure is frozen at every temperature. Anharmonicity, the long free paths of sound waves, any electrons' heat and a film's interfaces are left out.", "known_error": "It usually reads low, and it failed its check on films. For about 55 bulk oxide glasses at room temperature, it gave a median 0.8 of the measured value, and 0.65 to 1.1 for eight in ten. About a quarter of those were measured as diffusivities, which we multiplied by our own heat capacities. For 19 oxide and nitride films the median was 0.8 too, but that range was 0.5 to 1.6, and it predicted the changes between one laboratory's films no better than assuming none. In–Zn and In–Ga–Zn oxides read 0.45 to 0.75, and no oxide of Hf or Zr could be checked. Other temperatures are nearly unchecked, and the cold values can be much lower still, as Si₃N₄'s was at 100 K.", "numerical_tests": "In tests on three to fourteen oxide cells each, other k-points, a higher cutoff or HSE06 moved the value at 300 K by under 2%. Twice the atoms moved Al₂O₃'s by 2%, and SiO₂'s by −1 ± 8%. VASP's force constants, with our own sum, agreed within 3% in two cells.", "cautions": ["Some of these results are doubtful; see the notes after them."], "at_300_k_w_per_m_k": 0.708, "its_standard_error_over_the_cells": 0.02, "by_cell_at_300_k_w_per_m_k": {"1": 0.69, "2": 0.673, "3": 0.653, "4": 0.721, "5": 0.752, "6": 0.756}, "thermal_diffusivity_at_300_k_mm2_per_s": 0.328, "by_temperature_w_per_m_k": {"100 K": 0.363, "150 K": 0.496, "200 K": 0.59, "250 K": 0.658, "300 K": 0.708, "400 K": 0.772, "500 K": 0.809, "600 K": 0.832}, "notes_on_the_results": {"cautions": ["In cells 1 and 6, some interpolated modes away from Γ are imaginary, and are left out."]}}, "minimum_thermal_conductivity": {"method": "Cahill and Pohl's formula, for comparison, with the speeds of sound from Voigt's averages of VASP's r²SCAN+rVV10 elastic constants. For those a learned potential proposed how the ions follow a strain.", "known_error": "For about 75 oxides and nitrides, the value at 300 K was a median 1.0 times the measured one, and 0.7 to 1.6 for eight in ten. Such cells' Young's moduli average about a fifth under the measured ones, so the speeds are probably a tenth low.", "longitudinal_and_transverse_speeds_km_per_s": [4.31, 2.4], "at_300_k_w_per_m_k": 0.8, "at_high_temperature_w_per_m_k": 0.86}, "thermodynamics": {"method": "Our harmonic sums over the same r²SCAN+rVV10 modes of our DFT code, at constant volume.", "known_error": "They weren't checked against measurements. They leave out anharmonicity, expansion, the glass transition and the configurational entropy.", "heat_capacity_j_per_g_k": {"100 K": 0.178, "150 K": 0.266, "200 K": 0.333, "250 K": 0.384, "300 K": 0.422, "400 K": 0.471, "500 K": 0.5, "600 K": 0.518}, "vibrational_entropy_at_300_k_j_per_k_and_mole_of_atoms": 20.0, "zero_point_energy_mev_per_atom": 70.6}, "vibrations": {"method": "Our sums over the same harmonic r²SCAN+rVV10 modes and Allen–Feldman diffusivities of our DFT code, with the cells pooled. A participation ratio is 1 where all atoms share a mode's energy equally.", "known_error": "They weren't checked against measurements. In four cells of various glasses, VASP's wavenumbers agreed within about 5 cm⁻¹ (root mean square). So small a cell describes the lowest band poorly, and overstates a localised mode's participation ratio.", "columns": ["per cent of the modes", "their mean diffusivity in mm²/s", "per cent of the conductivity at 300 K", "their mean participation ratio at Γ", "per cent of the infrared intensity at Γ, by the Born charges of every cell"], "by_wavenumber_per_cm": {"0 to 50": [2.5, 0.744, 7.6, 0.24, 0.2], "50 to 100": [7.6, 0.46, 14.3, 0.27, 1.2], "100 to 150": [8.1, 0.385, 12.4, 0.38, 1.7], "150 to 200": [9.2, 0.347, 12.3, 0.43, 3.6], "200 to 250": [9.1, 0.334, 11.3, 0.44, 6.2], "250 to 300": [8.6, 0.323, 9.9, 0.43, 7.1], "300 to 350": [7.4, 0.301, 7.5, 0.41, 6.6], "350 to 400": [6.9, 0.253, 5.5, 0.37, 6.5], "400 to 450": [6.6, 0.219, 4.3, 0.31, 6.7], "450 to 500": [5.5, 0.188, 2.8, 0.25, 6.6], "500 to 550": [4.4, 0.196, 2.1, 0.2, 9.9], "550 to 600": [3.7, 0.259, 2.2, 0.22, 11.3], "600 to 650": [4.5, 0.256, 2.3, 0.24, 13.1], "650 to 700": [4.2, 0.23, 1.8, 0.22, 8.2], "700 to 750": [2.0, 0.217, 0.7, 0.18, 4.1], "750 to 800": [2.0, 0.295, 0.9, 0.22, 2.2], "800 to 850": [2.3, 0.336, 1.0, 0.22, 1.6], "850 to 900": [2.3, 0.272, 0.7, 0.18, 1.7], "900 to 950": [2.1, 0.193, 0.4, 0.12, 1.0], "950 to 1000": [0.9, 0.079, 0.1, 0.09, 0.4]}}, "dielectric_response": {"method": "Perturbation theory in r²SCAN+rVV10 by our DFT code, on a shifted 2×2×2 mesh, with the ions' part from the harmonic modes at Γ. One soft mode can dominate that part in a cell, so these are medians over every cell.", "known_error": "These weren't themselves checked against measurements. In 356 oxide cells both constants were a median 2% above those of a method in VASP, whose static constant erred by about 25% against measured oxides. That one was 1.6 to 1.8 times too high for five of nine films with much La or Zr, and only 0.4 to 0.6 of the four highest measured constants, those of Nb₂O₅, SrTa₂O₆, LaLuO₃ and a bismuth borate.", "electronic_dielectric_constant": 4.59, "static_dielectric_constant": 24.4, "mean_born_charges_e": {"Nb": 6.33, "O": -2.5, "Ta": 6.46, "Te": 4.55, "Ti": 5.0}}, "run_times": ["r²SCAN+rVV10 relaxation, perturbation theory with a field and Allen–Feldman sums in our DFT code, 6 runs (97 to 100 atoms): 521 to 1,344 s each on 16 vCPUs (AMD EPYC, Intel Xeon)."]}